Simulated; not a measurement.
{"formula": "La2AgAlS5", "space_group": "Cmc2_1", "property": "spin–orbit splittings at the band edges", "method": {"name": "r²SCAN with spin–orbit coupling", "program": "dft", "known_error": "In our tests on 11 semiconductors with no atom heavier than tellurium, r²SCAN's split-off energies were typically 5% under the measured ones (in Carrier and Wei, arXiv:cond-mat/0403409), while its gaps are usually too narrow, and its spin splittings have had only one test against measurement (Sakano et al., arXiv:1205.3005)."}, "notes": ["The bands, and so the gap, were made self-consistent with spin–orbit coupling, with no atom moved.", "Coordinates of k are in the reciprocal axes of the conventional cell.", "The remaining notes are on the crystal's structure and ground state.", "r²SCAN puts Cu's and Ag's filled d levels too high, so such a compound's gap is typically 0.6 to 1.1 eV too narrow, and can close."], "structure": {"cell": {"a": 3.964, "b": 17.473, "c": 11.483}, "sites": [["Ag", "4a", 0, 0.2247, 0], ["La", "4a", 0, 0.1217, 0.3403], ["La", "4a", 0, 0.1279, 0.7221], ["Al", "4a", 0, 0.4332, 0.5742], ["S", "4a", 0, 0.0417, 0.9756], ["S", "4a", 0, 0.293, 0.3481], ["S", "4a", 0, 0.3189, 0.6644], ["S", "4a", 0, 0.3673, 0.0259], ["S", "4a", 0, 0.4975, 0.7458]], "relaxed_in": "r²SCAN", "starting_structure": "a calculated one from the Alexandria database"}, "values": {"r²SCAN_gap_without_the_coupling_eV": 1.64, "r²SCAN_gap_with_the_coupling_eV": 1.63, "valence_top_at": "near k = (0, 1, 0.42)", "conduction_bottom_at": "near k = (0, 0.33, 0)", "valence_spin_splitting_meV": 0, "conduction_spin_splitting_meV": 0, "conduction_spin_splitting_coefficient_α_eV_Å": "under 0.05"}, "ground_state": {"method": "r²SCAN", "program": "dft", "energy_above_hull_meV_per_atom": 48, "magnetic_order": "none"}, "notes_on_the_results": {"notes": ["Without the coupling, neither edge is a threefold level that lies clear of the other bands, so no split-off energy is given.", "Spins at the valence edge: the band's two branches lie within 1 meV of each other. The edge lies 0.046 Å⁻¹ from the zone-boundary point k = (0, 1, 0.5), where time reversal makes them meet, and 4.8 meV higher than the band there. That is more than the splitting, so the edge has been moved by something else, and no linear coefficient describes it.", "Spins at the conduction edge: the band's two branches lie within 1 meV of each other. Near Γ they have no splitting that is linear in k, or one with a coefficient under 0.05 eV Å. The fit gives about 0.022, which is too small to be resolved here."]}, "run_times": {"this_property": ["r²SCAN+SOC single point with band energies (18 atoms, 24 k-points, with a search for the band edges over many further k-points): 2.2 min on 16 vCPUs (AMD EPYC)."]}}